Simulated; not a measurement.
{"property": "the formation energy and dipole of a step, from a vicinal face", "crystal": "bcc Ta", "terrace": "(110)", "step": "the step along [1-11]", "vicinal_face": "(5 4 -1)", "PBEsol_sizes_ang": {"terraces' width": 12.06, "step's period": 2.84, "step's height": 2.32}, "series": ["The step along [1-11] on Ta(110), by the terraces' width", "The step along [1-11] between (110) terraces, on the (5 4 -1) faces of bcc crystals, by the crystal"], "method": "Plane-wave PAW DFT in VASP 6.6.1, in r²SCAN+rVV10, PBEsol, RPBE and LDA, with the dataset Ta_pv (made for PBE), a cutoff of 400 eV and 0.3 eV of first-order Methfessel–Paxton smearing, from which the energies are extrapolated to none. In rVV10, b is 11.95. PBEsol relaxed the atoms, keeping their symmetry, until no force passed 0.006 eV/Å, with rough real-space projectors and 20 k-points in the whole zone. Each method's energy is a single point on that structure, stretched to the method's own bulk lattice, on 120 k-points in PBEsol and as dense a mesh in the others. Each slab's energy includes a small correction for the truncation of its Ewald sum. The runs have no spin. There is no spin–orbit, zero-point or thermal term. No reconstruction was tried, though some real faces and edges have one.", "definitions": "A vicinal face is a regular staircase of terraces and steps, each one layer high. The step's energy is the face's energy less that of its terraces, for each period or length of step, so it includes the steps' interaction at this spacing. The terraces' part is read from a straight line through the energies of relaxed flat slabs of 3 to 11 layers, whose single points have 1392 k-points, at as many Ta atoms for the area projected on the terrace. That fit, and the mean that gives the terrace's work function, weight the thicker slabs more. The dipole is the fall in the work function from the flat terrace's, times the face's area for each period of step and the vacuum's permittivity, and is positive with its positive end outward. Each slab was cut from the bulk crystal with a centre of inversion, so that its two faces are alike, and no atom is held. Lengths are in Å, and atoms are listed from the outermost in. Neighbours are those within 3.41 Å as cut. An atom's move and the mean change in its distances to them are from the slab as cut. Its d centre is the mean energy of its filled d states, relative to the Fermi level.", "known_errors": "This method missed our check against 13 measured step energies, some of which are free energies at high temperature. r²SCAN+rVV10's median error was 17% (PBEsol 11%, LDA 14%, RPBE 41%), within our mark of 20%, but only 61% of clearly different pairs came in the right order, where we asked for 80%. Its eight values on Cu, Ag, Pt and Pb were all within 20%, and two on TiN(100) within 31%. On Nb(110) it was five times the measured value, whose surface probably held oxygen. Its dipoles were 28% under the measured one on Cu(111), and 76% under on Pt(111). In PBEsol tests, steps' energies on Cu(111), Cu(100), Ru(0001), Mo(110) and Ir(111) stayed within ±1.5% in slabs 16 to 24 Å thick. Al's were up to 17% higher at 18 Å than at 24 Å with a denser k-mesh and wider smearing, and their dipoles were up to 3.5 times as large, or of the other sign. From 24 to 36 Å, four of Al's then stayed within ±3%, though their dipoles still moved by 10 to 28%. One on Ir(110) varied by ±9% from 18 to 30 Å, one on Pb(100) by ±10% from 18 to 24 Å, and one on Pb(111) by ±13% from 18 to 36 Å. On wide terraces of Cu and Ag, a k-mesh 1.7 times as dense each way moved them by 1 to 3%. Relaxing in each method moved those on Cu, Ru, Mo and TiN(100) by at most 0.5%. None of 13 steps found a lower structure when shaken in a cell twice as long.", "step_energy_meV_per_period": {"r²SCAN+rVV10": 542, "PBEsol": 514, "RPBE": 453, "LDA": 518}, "step_energy_meV_per_ang": {"r²SCAN+rVV10": 189.3, "PBEsol": 180.8, "RPBE": 156.5, "LDA": 183.6}, "agreement": "The methods agree on its sign, and their range is 18% of their mean.", "changes_in_PBEsol's_energy_per_period_in_numerical_checks": {"a slab about 13 Å thick in place of 18": "+28 meV (5%)", "a k-mesh about 1.25 times as coarse each way": "+1 meV (0%)", "the two flat slabs of the nearest thicknesses in place of the line through all": "+11 meV (2%)"}, "trial_with_spin": "In r²SCAN+rVV10, on the relaxation's k-mesh and begun with 1 μB on each transition-metal atom, the thinner slab kept up to 0.35 μB on an atom, and changed in energy by -21 meV for each period of step, with its terrace and all that lies beneath.", "vicinal_face's_surface_energy_J_per_m2": {"r²SCAN+rVV10": 3.006, "PBEsol": 2.78, "RPBE": 2.383, "LDA": 2.841}, "vicinal_face's_work_function_eV": {"r²SCAN+rVV10": 4.52, "PBEsol": 4.47, "RPBE": 4.25, "LDA": 4.64}, "step_dipole_debye_per_period": {"r²SCAN+rVV10": 0.407, "PBEsol": 0.348, "RPBE": 0.362, "LDA": 0.32}, "change_in_PBEsol's_dipole_on_the_thinner_slab": "+0.003 debye (1%)", "in_PBEsol": {"missing_neighbours_per_period_beyond_the_terraces'": 2.0, "estimate_from_the_terrace's_energy_and_square_roots_of_neighbour_counts_meV_per_period": 684, "fall_in_the_step's_energy_by_relaxation_meV_per_period": 136, "slab": {"face": "(5 4 -1)", "atoms": {"Ta": 35}, "thickness_in_the_terrace's_layers": 7.8, "cell_ang": [[2.843, 0.0, 0.0], [0.0, 12.282, 0.0], [0.0, 0.0, 29.2]], "upper_face's_atoms_that_lack_neighbours": ["Ta at 1.92 7.80 23.00; 8 neighbours; moved by +0.02 -0.10 -0.21; bonds -3.1%; d centre -1.53 eV", "Ta at 0.92 5.28 22.57; 10 neighbours; moved by -0.03 +0.02 -0.14; bonds -1.7%; d centre -1.63 eV", "Ta at 0.01 2.66 22.08; 10 neighbours; moved by +0.01 +0.03 -0.12; bonds -1.3%; d centre -1.58 eV", "Ta at 1.94 0.05 21.67; 10 neighbours; moved by +0.04 +0.05 -0.02; bonds -0.8%; d centre -1.53 eV", "Ta at 0.90 9.67 21.24; 12 neighbours; moved by -0.05 +0.02 +0.05; bonds -0.2%; d centre -1.66 eV"]}}, "terrace's_surface_energy_J_per_m2": {"r²SCAN+rVV10": 2.811, "PBEsol": 2.591, "RPBE": 2.223, "LDA": 2.647}, "terrace's_work_function_eV": {"r²SCAN+rVV10": 4.96, "PBEsol": 4.85, "RPBE": 4.62, "LDA": 4.99}, "bulk_lattices_ang": {"r²SCAN+rVV10": {"a": 3.303}, "PBEsol": {"a": 3.282}, "RPBE": {"a": 3.339}, "LDA": {"a": 3.259}}, "doubts": ["Some of these results are doubtful; see the notes after them."], "notes_on_the_results": {"doubts": ["In r²SCAN+rVV10, spin lowers the thinner slab by 21 meV for each period of step, so that method's values, which are without spin, aren't of its lowest state. The other methods weren't tried with spin."]}, "run_times": ["r²SCAN+rVV10 fit of a bulk lattice, in VASP (1 atoms): 131 s on 16 vCPUs (AMD EPYC).", "PBEsol fit of a bulk lattice, in VASP (1 atoms): 31 s on 16 vCPUs (AMD EPYC).", "RPBE fit of a bulk lattice, in VASP (1 atoms): 37 s on 16 vCPUs (AMD EPYC).", "LDA fit of a bulk lattice, in VASP (1 atoms): 33 s on 16 vCPUs (AMD EPYC).", "PBEsol relaxation of a slab, in VASP (35 atoms): 564 s on 32 vCPUs (AMD EPYC).", "r²SCAN+rVV10 single point of a slab, in VASP (35 atoms): 2,924 s on 32 vCPUs (AMD EPYC).", "PBEsol relaxation of a slab, in VASP, 10 runs (3 to 25 atoms): 57 to 1,126 s each on 16 vCPUs (AMD EPYC, Intel Xeon).", "r²SCAN+rVV10 single point of a slab, in VASP, 11 runs (3 to 25 atoms): 275 to 3,270 s each on 16 vCPUs (AMD EPYC).", "PBEsol single point of a slab, in VASP, 2 runs (35 atoms): 1,249 to 1,427 s each on 32 vCPUs (AMD EPYC).", "PBEsol single point of a slab, in VASP, 10 runs (3 to 25 atoms): 73 to 1,228 s each on 16 vCPUs (AMD EPYC, Intel Xeon).", "RPBE single point of a slab, in VASP (35 atoms): 1,700 s on 32 vCPUs (AMD EPYC).", "RPBE single point of a slab, in VASP, 9 runs (3 to 11 atoms): 98 to 1,059 s each on 16 vCPUs (AMD EPYC, Intel Xeon).", "LDA single point of a slab, in VASP (35 atoms): 1,783 s on 32 vCPUs (AMD EPYC).", "LDA single point of a slab, in VASP, 9 runs (3 to 11 atoms): 97 to 826 s each on 16 vCPUs (AMD EPYC)."]}